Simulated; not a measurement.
{"formula": "HfFeRhGa", "space_group": "F-43m", "property": "orbital make-up of the electronic states", "method": {"name": "r²SCAN, with Löwdin's projections of the states", "program": "our DFT code", "known_error": "In our tests on 61 crystals, our DFT code and VASP agreed within 0.05 eV on a centre and 1 point on a share nine times in ten, but another choice of orbitals often changes a share by 10 to 60% of itself, and typically moves a centre by 0.1 eV, or by 0.3 for an early metal's d and 0.7 for a metal's p."}, "notes": ["Our DFT code projects the states on free atoms' orbitals, made orthogonal by Löwdin's method, and our own script averages over energy, so counts and shares are approximate.", "A shell's centre is the mean energy of the middle 80% of its filled states, over all its element's atoms, and its marks are the means around their 10% and 90% points. Its count includes its share of the bonds, so a formally empty shell has one too.", "Energies are from the Fermi level, and states are counted down to −12 eV, or −17 for Hf 5d, Ga 4s and Ga 4p. A shell may have gaps between its marks, so its centre is a mean and needn't be a level. Weight in a distant band can pull a mark far out, and the centre too.", "Densities of states are of both spins, and are converged to about 5%, except beside narrow peaks and in dips. Those at the Fermi level are averaged over about 0.1 eV, so beside a steep edge they take in its tail.", "The rest of the states lies in shells that aren't named, such as most elements' outer s, or in no orbital, as between the atoms. Most metals' empty p shells aren't projected on, so their neighbours' counts and shares take in part of that weight.", "These states are calculated without spin–orbit coupling, which would split Hf 5d.", "The remaining notes are on the crystal's structure and ground state.", "r²SCAN puts the magnetic metals Cr, Fe and Co too low in energy beside many of their compounds, so one that has been made can seem unstable, most of all where that element is among its competing phases.", "r²SCAN can give a metal moments that are too large, or that the real one lacks, and can choose the wrong order."], "structure": {"cell": {"a": 6.139}, "sites": [["Hf", "4a", 0, 0, 0], ["Fe", "4c", 0.25, 0.25, 0.25], ["Rh", "4d", 0.75, 0.75, 0.75], ["Ga", "4b", 0.5, 0.5, 0.5]], "relaxed_in": "r²SCAN", "starting_structure": "a calculated one from the Open Quantum Materials Database"}, "values": {"filled_shells": {"Hf 5d": {"electrons_per_atom": 3.0, "centre_eV": -3.15, "lower_mark_eV": -6.4, "upper_mark_eV": -1.1}, "Fe 3d": {"electrons_per_atom": 7.0, "centre_eV": -1.65, "lower_mark_eV": -3.5, "upper_mark_eV": -0.8}, "Rh 4d": {"electrons_per_atom": 8.3, "centre_eV": -3.51, "lower_mark_eV": -5.1, "upper_mark_eV": -1.8}, "Ga 4s": {"electrons_per_atom": 1.1, "centre_eV": -7.67, "lower_mark_eV": -9.1, "upper_mark_eV": -2.9}, "Ga 4p": {"electrons_per_atom": 2.4, "centre_eV": -3.74, "lower_mark_eV": -5.9, "upper_mark_eV": -1.2}}, "states_at_the_fermi_level_per_eV_per_atom": 0.099, "mean_states_per_eV_per_atom_in_ranges_from_the_fermi_level": {"−1.5 to 0 eV": 0.88, "−0.3 to 0 eV": 0.054, "0 to 0.3 eV": 0.6, "0 to 1.5 eV": 0.52}, "shares_at_the_fermi_level_percent": {"Fe 3d": 34, "Rh 4d": 30, "Ga 4p": 13, "Hf 5d": 13, "Ga 4s": 1, "the rest": 9}, "states_at_the_fermi_level_per_eV_per_atom_of_its_element": {"Hf 5d": 0.052, "Fe 3d": 0.13, "Rh 4d": 0.12, "Ga 4s": 0.002, "Ga 4p": 0.053}}, "ground_state": {"method": "r²SCAN", "program": "our DFT code", "energy_above_hull_meV_per_atom": 107, "magnetic_order": "antiferromagnetic"}, "notes_on_the_results": {"notes": ["Within 1.5 eV of the Fermi level the density of states, per eV and atom and averaged over about 0.1 eV, is highest (1.65) at −1.35 eV. It stays above half of that from −2.48 to −0.68 eV, which reaches beyond those 1.5 eV. Within 1.5 eV of the Fermi level it is lowest (0.050) at −0.15 eV."]}, "run_times": {"this_property": ["Our DFT code, r²SCAN single point with density of states, 2 runs (8 atoms, 10×10×10 k-mesh, 18×18×18 k-mesh for the density of states, spin-polarised): 68 s to 1.9 min each on 16 vCPUs (AMD EPYC)."]}}